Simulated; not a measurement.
{"formula": "MnGa2O4", "space_group": "Fd-3m", "property": "band gap", "method": {"name": "HSE06, without phonons or spin–orbit coupling", "program": "dft", "known_error": "In our tests on eight chalcogenides of divalent manganese, HSE06 missed the measured gap by 0.3 eV on average, and was about 1 eV too narrow in the one oxide."}, "notes": ["Excitations within a partly filled d shell can absorb light far below this gap.", "The remaining notes are on the crystal's structure and ground state.", "r²SCAN+U can choose the wrong magnetic order, or give one to a crystal that really has none."], "values": {"band_gap_eV": 3.2, "gap_type": "direct", "valence_top_at": "Γ", "conduction_bottom_at": "Γ", "least_direct_gap_eV": 3.2, "sizes_of_the_largest_moments_within_atomic_spheres_μB": {"Mn": 4.06}}, "measured": ["Measured: ordered moment 3.6 μB (spinel, for Mn, Mn2+ on tetrahedral A sites, neutron diffraction).", "Measured: ordered moment 3.6 μB (cubic, for Mn, 4.2 K)."], "structure": {"origin_choice": 2, "cell": {"a": 8.454}, "sites": [["Mn", "8a", 0.125, 0.125, 0.125], ["Ga", "16d", 0.5, 0.5, 0.5], ["O", "32e", 0.2642, 0.2642, 0.2642]], "relaxed_in": "r²SCAN+U (U = 1.7 eV on Mn)", "starting_structure": "a calculated one from the Open Quantum Materials Database"}, "ground_state": {"method": "r²SCAN+U", "program": "dft", "energy_above_hull_meV_per_atom": 0, "band_gap_eV": 2.27, "magnetic_order": "antiferromagnetic"}, "run_times": {"this_property": ["HSE06 single point with band energies (14 atoms, 4×4×4 k-mesh, bands at 1 k-point, spin-polarised): 26 s on 16 vCPUs (AMD EPYC)."]}}